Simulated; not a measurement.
{"film": "amorphous MgSiO₃", "guest": "Ti", "charge": "0", "method": "Plane-wave PAW DFT in our DFT code, at Γ, in fixed periodic cells with one added atom of the guest. Many starts were proposed by a learned potential, and r²SCAN found every structure here, with a cutoff of 330 eV, coarse grids and a held total spin. Energies are single points at those structures, with a free spin and the program's search for lower electronic states, in r²SCAN, r²SCAN+rVV10 and PBEsol at 570 eV, and in HSE06 and DD-PBE0 at 510 eV. (The cutoffs are smooth, and the program's warnings quote their upper ends, 10% higher.) Another method may prefer another site, spin or path than r²SCAN's. DD-PBE0 is PBE0 with 1/ε∞ of exact exchange, here 0.4. A full shell with a wide gap was tested for a magnetic state only in r²SCAN. There is no spin–orbit coupling, and no thermal or zero-point term. A cell's highest filled and lowest empty Kohn–Sham levels are given where they lie at the guest, shifted for its images, which can put them outside the gap.", "cells": "The film is modelled by 5 periodic cells, with no surface, which were chosen from 8 for a low energy and a wide gap. They were quenched from the melt, with springs to keep hot anions from pairing: 5 by the learned potential NEP89, under 1 GPa, at a median of about 9 K/ps. The learned potential PET-MAD-S 1.6 then annealed each briefly and kept whichever of 210 or more local disturbances lowered it, and r²SCAN+rVV10 relaxed it to zero stress. This record uses 2 of them.", "check_against_measurements": "This film and charge haven't been checked. In the method's main check, which it missed, singly charged ions' barriers in SiO₂ and As₂Se₃ were about a quarter too low. Six looser comparisons were from 56% too low to 31% too high, and four disputed or doubtful measurements were missed by factors of 2 to 9.", "known_errors": "Cells' barriers scatter by a median 21% of their mean. A missed chain leaves a barrier too high, and a missed site too low. Searched twice as hard from another seed, 11 barriers under 2.8 eV moved by a mean of 7% (37% at worst). Higher ones are usually too high: 11 moved by a mean of 12% (39% at worst), mostly downwards. The RPA, at r²SCAN's structures, differed from 113 full shells' barriers by a mean of 4%, and VASP's r²SCAN from 14 barriers by 1%. In cells four times as large, 9 barriers at charge +1 moved by a mean of 1.4%, and 3 other saddles weren't found again. Real films have rarer and deeper traps, and other defects, than a few small cells do.", "film_alone": {"atoms_in_a_cell": {"Mg": 22, "O": 66, "Si": 22}, "density_g_per_cm3": 2.81, "r²SCAN_permittivity_at_Γ_as_a_median_of_three_cells": {"static": 7.14, "optical": 2.53}, "gap_at_Γ_eV": {"r²SCAN": 4.49, "r²SCAN+rVV10": 4.39, "PBEsol": 3.8, "HSE06": 5.57, "DD-PBE0": 7.84}}, "definitions": "A cell's barrier is the highest top on the lowest chain of hops found that takes the guest from its lowest site to a site at least 10 Å away, and counts from the lowest site. The search, in r²SCAN, pulled the guest from the low sites in many directions, ran elastic bands between some of them, converged the saddles that mattered, and relaxed to both sides of each. The other methods were run only at the first site and r²SCAN's one or two highest tops, so they can miss their own highest. It's that atom's own barrier, with no field and no other defect. The charge is the whole cell's, and the barrier has no correction for its images. The film's strain energy is that of its atoms as they stand, with the guest taken away, over the untouched film. Its lasting change compares the last site with the first, each emptied and relaxed. Two of the film's atoms count as bonded up to 0.33 Å over their covalent radii's sum, unless both are Si, Ge, B or P and they share two or more N, O or C neighbours. A bond is listed as broken or made only if their distance also changes by over 0.5 Å, and a metal's contacts with metals, Si or Ge aren't listed.", "this_charge's_mean_energy_over_the_stablest_at_mid-gap_eV": {"r²SCAN": 2.26, "HSE06": 3.16}, "methods_spread_percent_of_r²SCAN's": 13, "methods_agree_on_the_cells'_order": true, "rates": {"about": "log₁₀ of the rate a second of such a move, from each method's mean barrier, with an assumed prefactor of 10¹³ a second, no field, and the film and the charge unchanged. An error of 0.2 eV is 1.5 powers of ten at 400 °C.", "100 °C": {"r²SCAN": -20.4, "r²SCAN+rVV10": -20.8, "PBEsol": -18.3, "HSE06": -20.5, "DD-PBE0": -22.8, "r²SCAN's_slowest_and_fastest_cells": [-21.3, -19.4]}, "400 °C": {"r²SCAN": -5.5, "r²SCAN+rVV10": -5.7, "PBEsol": -4.4, "HSE06": -5.6, "DD-PBE0": -6.8, "r²SCAN's_slowest_and_fastest_cells": [-6.0, -4.9]}}, "by_cell": {"cell 1": {"search": "7 paths that a learned potential proposed, 962 pulls (48 of them drawing together atoms of the film that had lost a bond) and 25 bands met 340 sites and 85 converged saddles, in 36,346 force calls, of which the last 4,007 gained little or nothing.", "r²SCAN": {"lowest_site": {"film's_bonds_changed": {"broken": {"Mg–O": 16, "Si–O": 2}, "made": {"Mg–O": 16, "Si–O": 1}}, "neighbours_Å": "O 2.03, O 2.12, O 2.15, O 2.28, O 2.32, O 2.43", "guest's_Bader_charge_e": 1.57, "cell's_moment_μB": 2.0, "guest's_Hirshfeld_moment_μB": 1.64, "highest_filled_level": {"over_the_film's_valence_edge_eV": 3.65, "share_on_the_guest": 0.79}, "film's_strain_energy_eV": 8.31, "atoms_within_3.6_Å_of_the_guest_xyz": "O 0.73 0.56 1.81; O -1.53 -1.38 0.49; O -0.11 -0.99 -1.91; O 2.16 0.41 -0.60; O 1.24 -1.94 0.20; O -1.98 1.35 -0.44; Si 1.03 -2.07 -1.40; Mg 1.57 -1.21 2.27; Mg -2.77 -0.83 -0.90; Si 0.01 1.63 2.70; Mg 1.35 0.18 -2.91; Si 2.52 1.94 -1.00; O -0.33 2.92 1.73; O 1.80 3.01 0.02; Si -1.85 -2.62 1.45"}, "highest_top": {"distance_from_the_lowest_site_Å": 1.5, "film's_bonds_changed_since_then": {"broken": {"Mg–O": 3}, "made": {"Mg–O": 4}}, "neighbours_Å": "O 1.93, O 1.95, O 2.13, O 2.21, Mg 3.44", "guest's_Bader_charge_e": 1.52, "cell's_moment_μB": 2.0, "guest's_Hirshfeld_moment_μB": 1.62, "highest_filled_level": {"over_the_film's_valence_edge_eV": 3.09, "share_on_the_guest": 0.78}, "lowest_empty_level": {"over_the_film's_valence_edge_eV": 4.29, "share_on_the_guest": 0.81}, "film's_strain_energy_eV": 8.17, "atoms_within_3.6_Å_of_the_guest_xyz": "O -0.85 0.18 1.72; O 1.73 0.22 -0.88; O -0.12 -2.13 -0.02; O 0.17 2.19 -0.26; Si 1.35 1.73 -1.37; Mg -0.85 -1.81 1.82; Si -0.60 -2.27 -1.58; O -1.83 -1.36 -2.04; O 0.66 -1.81 -2.47; O 0.60 1.57 -2.78; Si -1.49 1.34 2.58; Mg 2.45 -1.40 -1.64; O -2.71 -1.83 0.70; O 1.52 -0.32 3.03; Mg -0.23 -0.18 -3.43; Si -0.85 3.35 0.37; O -1.75 2.59 1.53"}, "hops": [{"top_eV": 1.84, "next_site_eV": 0.12, "neighbours_there_Å": "O 2.03, O 2.13, O 2.17, O 2.27, O 2.33, O 2.42", "guest_moves_Å": 0.0, "film's_largest_move_Å": 0.9, "lesser_sites_passed": 3}, {"top_eV": 2.4, "neighbours_at_the_top_Å": "O 1.93, O 1.95, O 2.13, O 2.21, Mg 3.44", "next_site_eV": 0.69, "neighbours_there_Å": "O 2.03, O 2.12, O 2.29, O 2.31, O 2.36", "guest_moves_Å": 3.2, "film's_largest_move_Å": 1.5, "lesser_sites_passed": 1}, {"top_eV": 1.4, "neighbours_at_the_top_Å": "O 1.99, O 2.04, O 2.11, O 2.24, O 2.25", "next_site_eV": 0.27, "neighbours_there_Å": "O 2.04, O 2.05, O 2.08, O 2.08", "guest_moves_Å": 4.3, "film's_largest_move_Å": 2.6, "lesser_sites_passed": 5}, {"top_eV": 0.92, "neighbours_at_the_top_Å": "O 2.01, O 2.13, O 2.15, O 2.30, O 2.35", "next_site_eV": 0.19, "neighbours_there_Å": "O 2.05, O 2.08, O 2.10, O 2.10, O 2.80", "guest_moves_Å": 1.3, "film's_largest_move_Å": 2.7}, {"top_eV": 1.29, "neighbours_at_the_top_Å": "O 2.02, O 2.08, O 2.09, O 2.60, O 2.77", "next_site_eV": 0.33, "neighbours_there_Å": "O 2.04, O 2.06, O 2.10, O 2.12, O 2.37, O 2.70", "guest_moves_Å": 2.0, "film's_largest_move_Å": 0.5}, {"top_eV": 2.26, "neighbours_at_the_top_Å": "O 2.04, O 2.05, O 2.06, O 2.21, O 2.42", "next_site_eV": 1.14, "neighbours_there_Å": "O 2.05, O 2.18, O 2.18, O 2.21, O 2.29, O 2.79", "guest_moves_Å": 2.3, "film's_largest_move_Å": 1.4, "lesser_sites_passed": 1}], "film's_bonds_changed_at_the_end": {"broken": {"Mg–O": 8, "Si–O": 1}, "made": {"Mg–O": 7, "Si–O": 1}}, "lasting_change_in_the_film_eV": 0.19}}, "cell 2": {"search": "3 paths that a learned potential proposed, 488 pulls (49 of them drawing together atoms of the film that had lost a bond) and 10 bands met 259 sites and 61 converged saddles, in 22,841 force calls, of which the last 3,987 gained little or nothing.", "r²SCAN": {"first_site": {"film's_bonds_changed": {"broken": {"Mg–O": 6, "Si–O": 2}, "made": {"Mg–O": 5}}, "neighbours_Å": "O 1.90, O 2.05, O 2.08, O 2.17", "guest's_Bader_charge_e": 1.54, "cell's_moment_μB": 2.0, "guest's_Hirshfeld_moment_μB": 1.58, "highest_filled_level": {"over_the_film's_valence_edge_eV": 3.49, "share_on_the_guest": 0.82}, "film's_strain_energy_eV": 7.58, "atoms_within_3.6_Å_of_the_guest_xyz": "O -0.57 -0.81 1.62; O -0.27 -1.52 -1.35; O -0.49 1.45 -1.41; O 0.73 1.65 1.19; Mg -1.29 0.99 2.44; Mg 0.08 3.05 -0.37; Si 2.26 1.47 1.70; Mg -2.44 -1.41 1.50; Si 0.83 -2.64 -1.67; O 3.10 0.86 0.42; O -1.59 2.62 1.17; O -2.66 0.21 -2.03; O 2.33 -2.15 -1.16; Si -1.82 1.59 -2.38; Mg -1.53 -1.26 -2.83; Mg 0.51 -2.14 2.76"}, "highest_top": {"distance_from_the_lowest_site_Å": 8.7, "film's_bonds_changed_since_then": {"broken": {"Mg–O": 7, "Si–O": 1}, "made": {"Mg–O": 7, "Si–O": 2, "Si–Si": 1}}, "neighbours_Å": "O 2.11, O 2.11, O 2.20, O 2.20, O 2.22, O 2.44", "guest's_Bader_charge_e": 1.54, "cell's_moment_μB": 2.0, "guest's_Hirshfeld_moment_μB": 1.64, "highest_filled_level": {"over_the_film's_valence_edge_eV": 3.01, "share_on_the_guest": 0.82}, "lowest_empty_level": {"over_the_film's_valence_edge_eV": 4.21, "share_on_the_guest": 0.7}, "film's_strain_energy_eV": 9.33, "atoms_within_3.6_Å_of_the_guest_xyz": "O 0.98 -1.75 0.66; O -0.72 -1.41 -1.40; O -0.38 1.73 -1.30; O 1.47 1.36 0.91; O 1.48 0.05 -1.66; O -1.20 0.01 2.12; Mg 1.27 -1.93 -1.43; Si 0.86 1.35 -2.32; Mg 0.25 2.92 0.32; O -2.59 1.69 -0.27; Mg 0.52 1.08 2.90; Mg -2.32 1.52 1.54; Si 0.11 -2.80 1.53; Si -2.02 1.80 -1.73; Mg 2.84 -1.08 1.07; Si -1.93 -1.16 -2.41; O -1.47 -2.48 1.70; O -2.21 0.45 -2.64; Si -2.28 -1.25 2.39; O -0.69 2.69 2.20; O 1.87 -0.52 2.98"}, "hops": [{"top_eV": 2.43, "neighbours_at_the_top_Å": "O 2.12, O 2.24, O 2.26, O 2.33, O 2.40, O 2.46, Mg 3.19", "next_site_eV": 1.63, "neighbours_there_Å": "O 2.19, O 2.24, O 2.25, O 2.26, O 2.40, Mg 3.07", "guest_moves_Å": 1.2, "film's_largest_move_Å": 2.3, "lesser_sites_passed": 1}, {"top_eV": 2.49, "next_site_eV": 1.22, "neighbours_there_Å": "O 2.13, O 2.15, O 2.27, O 2.75", "guest_moves_Å": 4.9, "film's_largest_move_Å": 0.8, "lesser_sites_passed": 3}, {"top_eV": 1.88, "top_is": "the highest point of a pull or a band, as no saddle converged", "neighbours_at_the_top_Å": "O 2.10, O 2.33, O 2.34, O 2.50, O 2.83", "next_site_eV": 0.77, "neighbours_there_Å": "O 2.14, O 2.18, O 2.19, O 2.34", "guest_moves_Å": 0.5, "film's_largest_move_Å": 1.4}, {"top_eV": 2.16, "neighbours_at_the_top_Å": "O 2.09, O 2.14, O 2.28, O 2.38, O 2.42, O 2.61, O 2.73", "next_site_eV": 1.54, "neighbours_there_Å": "O 2.06, O 2.12, O 2.14, O 2.27, O 2.35, O 2.40", "guest_moves_Å": 5.0, "film's_largest_move_Å": 0.7, "lesser_sites_passed": 1}, {"neighbours_at_the_top_Å": "O 2.11, O 2.11, O 2.20, O 2.20, O 2.22, O 2.44", "next_site_eV": 1.73, "neighbours_there_Å": "O 2.08, O 2.11, O 2.16, O 2.17, O 2.23, O 2.60", "guest_moves_Å": 1.2, "film's_largest_move_Å": 1.3, "lesser_sites_passed": 1}, {"top_eV": 2.49, "neighbours_at_the_top_Å": "O 2.04, O 2.08, O 2.10, O 2.21, O 2.53, O 2.73", "next_site_eV": 1.68, "neighbours_there_Å": "O 2.16, O 2.21, O 2.21, O 2.23, O 2.35, O 2.39, O 2.69, Mg 2.71", "guest_moves_Å": 2.8, "film's_largest_move_Å": 0.8, "lesser_sites_passed": 4}], "film's_bonds_changed_at_the_end": {"broken": {"Mg–O": 9, "Si–O": 1}, "made": {"Mg–O": 8, "Si–O": 2, "Si–Si": 1}}, "lasting_change_in_the_film_eV": -3.11}}}, "doubts": ["Some of these results are doubtful; see the notes after them."], "notes_on_the_results": {"doubts": ["At the highest top in cell 1, in PBEsol, an electron lies in the film, away from the guest."]}, "run_times": ["further relaxations at one charge, in r²SCAN at the searches' cutoff, in our DFT code, 2 runs (111 atoms): 138 to 155 s each on one H100.", "a stretch of the search for hops, in r²SCAN at the searches' cutoff, in our DFT code, 13 runs (111 atoms): 639 to 4,273 s each on one H100.", "searches for saddles and their ends with a learned potential, and not DFT, 6 runs (111 atoms): 509 to 799 s each on one shared H100.", "saddles from proposed paths, in r²SCAN at the searches' cutoff, in our DFT code, 3 runs (111 atoms): 176 to 491 s each on one H100.", "bands that could complete a lower chain, in r²SCAN at the searches' cutoff, in our DFT code, 3 runs (111 atoms): 22 to 93 s each on one H100.", "single points in r²SCAN, with the search for lower states, in our DFT code, 9 runs (110 to 111 atoms): 126 to 1,057 s each on 8 vCPUs (AMD EPYC 9755).", "single points in r²SCAN, then r²SCAN+rVV10, then PBEsol, with the search for lower states, in our DFT code, 6 runs (111 atoms): 309 to 631 s each on 8 vCPUs (AMD EPYC 9755).", "single points in HSE06, then DD-PBE0, with the search for lower states, in our DFT code, 6 runs (111 atoms): 39 to 56 s each on one H100.", "relaxations of the film with the guest taken out, in r²SCAN at the searches' cutoff, in our DFT code, 3 runs (110 atoms): 232 to 470 s each on 4 vCPUs (AMD EPYC 9755)."]}